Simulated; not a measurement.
{"formula": "URu4B4", "space_group": "I4_1/acd", "property": "relaxed structure and formation energy", "method": {"name": "r²SCAN", "program": "dft", "known_error": "On compounds of Pa to Cm in our tests, with or without rVV10, it missed over 50 measured formation enthalpies by 0.07 to 0.08 eV per atom and 147 volumes by 2.2% on average. Its competing phases and elements may have used any of our builds. Put on one zero, their energies agreed within 0.13 meV per atom in nine of ten, but about one magnetic run in fifty ended in another state."}, "notes": ["A learned potential took the relaxation's first steps, and DFT finished it. No distortion of lower symmetry was looked for, except any that an order of spins or orbitals brings, so the crystal may be unstable against one.", "The values with spin–orbit coupling rest on a further run, with no atom moved and the spins started along c. All the others leave it out. With Pa to Cm we haven't tested the coupling's effect on the formation energy against measurement, and it can differ much between functionals and between programs.", "The hull is built from a list of measured and predicted phases of these elements, in the same method. Most of those were relaxed by a learned potential and then loosely by DFT, which in a few left the potential's cell as it was.", "In our tests the cohesive energies of 22 transition metals missed by 0.4 eV per atom on average, and a compound carries its elements' errors in proportion.", "In our tests the cohesive energies of Th to Cm missed by up to 1 eV per atom.", "Our list of phases has no other structure of this formula, so none was compared.", "A partly filled 5f shell has several states in r²SCAN, and a calculation can end in one that is up to 0.1 eV per atom above the lowest, with another gap and another ranking of the magnetic orders. In our tests, r²SCAN's volumes for metals with moments on uranium ran from 4% too small to 7% too large.", "The moments on uranium are the spins alone, without the orbital moment, which opposes the spin and is usually as large or larger. The real moments on uranium, and their order, may be quite different, and in many such metals they vanish.", "Uranium has no stable isotope, so this crystal is radioactive.", "r²SCAN can give a metal moments that are too large, or that the real one lacks, and can choose the wrong order."], "caution": "Some of these results are doubtful; see the notes after them.", "structure": {"origin_choice": 2, "cell": {"a": 7.467, "c": 15.031}, "sites": [["U", "8b", 0, 0.25, 0.125], ["Ru", "32g", 0.1137, 0.1004, 0.4363], ["B", "32g", 0.1434, 0.0821, 0.2928]], "relaxed_in": "r²SCAN", "before_relaxation": {"source": "a measured one from the Crystallography Open Database", "space_group": "I4_1/acd", "origin_choice": 2, "cell": {"a": 7.459, "c": 14.986}, "sites": [["U", "8b", 0, 0.25, 0.125], ["Ru", "32g", 0.112, 0.1, 0.4375], ["B", "32g", 0.149, 0.076, 0.295]]}}, "values": {"formation_energy_eV_per_atom": -0.495, "energy_above_hull_meV_per_atom": 0, "cohesive_energy_eV_per_atom": 6.65, "band_gap_eV": 0.0, "states_at_fermi_level_per_eV_per_atom": 0.06, "unenhanced_sommerfeld_coefficient_mJ_per_K2_per_mol_of_atoms": 0.13, "density_g_per_cm3": 10.87, "volume_Å3_per_atom": 11.64, "magnetic_order": "antiferromagnetic", "kind_of_order_is_decided_in_this_method": true, "net_moment_μB_per_formula_unit": 0.0, "formation_energy_with_spin_orbit_eV_per_atom": -0.502, "band_gap_with_spin_orbit_eV": 0.0, "states_at_fermi_level_with_spin_orbit_per_eV_per_atom": 0.14, "dimensions_of_bonding": 3, "is_polar": false, "nearest_neighbours_Å": {"B–B": 1.78, "Ru–B": 2.13, "U–Ru": 2.9}, "neighbours": {"U": "12 Ru (4 at 2.90, 4 at 3.16 and 4 at 3.23 Å) and 12 B (4 at 2.97, 4 at 3.01 and 4 at 3.19 Å)", "Ru": "5 B at 2.13 to 2.27 Å, 6 Ru at 2.71 to 3.11 Å and 3 U (1 at 2.90, 1 at 3.16 and 1 at 3.23 Å)", "B": "1 B at 1.78 Å, 5 Ru at 2.13 to 2.27 Å and 3 U (1 at 2.97, 1 at 3.01 and 1 at 3.19 Å)"}, "lowest_mixture_of_other_formulas": [{"formula": "URu3B2", "space_group": "P6/mmm", "share_of_atoms": 0.5, "formation_energy_eV_per_atom": -0.529, "structure_is_from": "the Materials Project"}, {"formula": "RuB", "space_group": "P-6m2", "share_of_atoms": 0.333, "formation_energy_eV_per_atom": -0.356, "structure_is_by_analogy": true}, {"formula": "URuB4", "space_group": "Cmmm", "share_of_atoms": 0.167, "formation_energy_eV_per_atom": -0.578, "structure_is_from": "the Materials Project"}], "energy_above_that_mixture_meV_per_atom": -15}, "measured": ["Measured at an unlisted temperature: a = 7.459 Å and c = 14.986 Å (Monatshefte für Chemie 111, 517, 1980; COD 1511512). The relaxed volume is 0.5% larger. In the measured cell, the relaxed fractional coordinates put every atom within 0.07 Å of its measured place.", "Measured on URu4B4 (phase not stated): Sommerfeld coefficient 18.9 mJ/(K²·mol of atoms).", "Measured on URu4B4 (phase not stated): band gap 0 eV (a metal, no gap).", "Measured: volume 11.58 Å³/atom (diffraction)."], "notes_on_the_results": {"notes": ["The states at the Fermi level are averaged over about 0.1 eV. Its bands overlap so little that this average may be what gives it most of them, so they and the Sommerfeld coefficient are only rough.", "The formation energy is relative to α-U, hcp Ru and α-rhombohedral B.", "The relaxed crystal is itself among the listed phases, one from the Materials Project, and the Materials Project or the COD lists a sample in its space group.", "Any gap is under 0.05 eV, as the valence and conduction bands touch or nearly do. DFT can miss strong correlation in the 5f bands of uranium, so the real states at the Fermi level may be quite different.", "With spin–orbit coupling any gap is at most 0.03 eV."]}, "run_times": {"relaxation_and_ground_state": ["The learned potential PET-OMat, first guess at the structure, which DFT may not use (36 atoms): 11 s on 4 vCPUs (Intel Xeon).", "r²SCAN single point (36 atoms, 3×3×3 k-mesh, spin-polarised): 42 s on 4 vCPUs (AMD EPYC).", "r²SCAN single point, 13 runs: from 11 s (36 atoms, 147 k-points, light settings) to 1.7 min (72 atoms, 64 k-points, spin-polarised, light settings) on 16 vCPUs, summing to 12 min.", "r²SCAN relaxation (36 atoms, 5×5×5 k-mesh, spin-polarised, 6 steps): 3.4 min on 16 vCPUs (AMD EPYC).", "r²SCAN single point with band energies, 3 runs (36 atoms, 245 k-points, spin-polarised): from 93 s (bands at 7 k-points) to 2.3 min (bands at 71 k-points) on 16 vCPUs, summing to 5.5 min.", "r²SCAN single point with density of states (36 atoms, 75 k-points, 600-point k-mesh for the density of states, spin-polarised): 2.3 min on 16 vCPUs (AMD EPYC).", "r²SCAN+SOC single point with density of states (36 atoms, 75 k-points, 600-point k-mesh for the density of states): 32 min on 16 vCPUs (Intel Xeon).", "r²SCAN+SOC single point with band energies (36 atoms, 75 k-points, bands at 10 k-points): 82 s on 16 vCPUs (AMD EPYC).", "Together these used 15 vCPU-hours."]}}